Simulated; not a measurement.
{"material": "amorphous SiO₂/largely crystalline HfO₂ with an oxide layer of 75% Ge and 25% Al", "family": "dipole layers between amorphous silica and largely crystalline hafnia", "design": {"dopant": "Ge", "codopant": "Al", "share": 25}, "added_cations_1e14_per_cm2": {"Al": 1.81, "Ge": 5.44}, "method": "Learned potentials made this structure. NEP89 quenched the two films, and PET-MAD relaxed them, and then, with every mass set to 25 u, melted the middle of the stack at 5000 K, held it at 3200 K for 4.5 ps, cooled it to 1400 K in 9 ps and then to 100 K, and relaxed it. r²SCAN at 500 eV (PAW, Γ point, dipole correction) then relaxed it for up to 12 steps, towards 0.12 eV/Å. Atoms tagged 0 stayed where the potentials put them, and those tagged 2 moved as one body. The undoped stacks' and crystalline oxides' values were calculated beforehand in the DFT code, with the same PAW files. A threshold shift is the vacuum step of a blank, which is the same stack with a layer of HfO₂, less this stack's.", "check_against_measurements": "This method missed its check: for six elements, differences between mean shifts were 0.32 V off, where 0.25 was allowed and predicting no change gives 0.44. That supports a large change's direction, and not its size. The other quantities are unchecked. Measured with Al alone, in other stacks: +40 mV for each 10¹⁴/cm² (Suarez-Segovia et al., IEEE Electron Device Letters), and +0.12 V for 0.56 nm of its oxide (Zheng et al., IEEE Transactions on Electron Devices, 2022). No measured shift was compared for Ge.", "limits": "There is no silicon channel, gate metal or fixed charge, and the layer was put at the interface by hand. The potentials have no explicit long-range electrostatics. PET-MAD's energies favour large dipoles more than r²SCAN's do, so it probably exaggerates differences between layers. The slab's free faces can set its gap. The melt's height is fixed by an assumed volume for each oxide, which the added thickness mostly repeats.", "note": "This is one small glass. Its step scatters from glass to glass by 0.6 to 1.2 V, depending on the layer, so only the mean of many is a prediction. A state's shares are as the DFT code divides it among the atoms, and another division would give other shares.", "zero_of_the_shifts": "The blank only adds HfO₂ to HfO₂, which should shift nothing, yet its vacuum step lies 0.26 ± 0.05 V from that of the stack with no layer, for an unknown cause. So the zero of these shifts is unsure by about that much, and those from the blank were mostly more negative than the measured ones.", "threshold_shift_of_all_cells_V": {"mean": 0.017, "standard_error": 0.077, "cells": 126, "mean_from_the_stack_with_no_layer": 0.277}, "r2SCAN": {"vacuum_step_hafnia_less_silica_eV": -1.375, "slab_gap_eV": 4.126, "highest_filled_state_shares": {"O": 0.95, "Si": 0.0, "Hf": 0.05, "Ge": 0.0, "Al": 0.0}, "lowest_empty_state_shares": {"O": 0.59, "Si": 0.08, "Hf": 0.03, "Ge": 0.27, "Al": 0.02}, "threshold_shift_V": -0.402, "largest_force_left_eV_per_angstrom": 0.111, "dopants": {"Al": {"effective_coordination_number": 3.81, "oxygen_bond_angstrom": 1.776, "share_of_its_oxygens_on_Si": 0.38, "share_of_its_oxygens_on_Hf": 0.5}, "Ge": {"effective_coordination_number": 4.06, "oxygen_bond_angstrom": 1.766, "share_of_its_oxygens_on_Si": 0.57, "share_of_its_oxygens_on_Hf": 0.3}}, "Si_O_Si_bridges": 37, "oxygens_on_one_Si": 22, "O_O_bonds": 0}, "structure_from_the_learned_potentials": {"cell_angstrom": [10.5, 10.5, 30.0], "elements": "O O Si O Si Si Si O O O O Si O O O O O O O Si O Si O Si O Si Si O O Si O Si O O O O O Si O O Si O Si Si O O Si O O O O Si Si O O O Si O Si O O O O O O O O Si O Si Si O O O O O Hf O O Hf Hf Hf O O Hf O O O O O Hf O O Hf Hf Hf Hf O O O O O Hf O Hf O O O Hf O O O O O O O Hf Hf Hf Hf Hf O Hf Hf O O O O O O Hf O O Hf O O O Hf O O Hf O O O O O O O O Ge O O Ge O Ge Ge Al O O O O O O Ge Ge Al O", "tags": "10101110010010010110101010010010010000111011101000000100111001110110001011212111111121122221121212111121122121122222111111212111111121111221111111111111111111111111111", "positions_angstrom": [[3.354, 1.318, 10.322], [4.858, 1.587, 7.942], [3.901, 8.037, 10.285], [4.294, 5.002, 7.02], [3.306, 1.277, 14.583], [2.318, 1.463, 11.583], [1.35, 2.504, 16.63], [9.667, 4.363, 6.425], [8.791, 8.791, 8.568], [1.0, 7.846, 12.665], [9.619, 6.216, 8.088], [8.195, 3.984, 7.046], [3.956, 4.382, 11.395], [8.882, 0.385, 5.474], [7.023, 5.058, 6.689], [8.916, 1.486, 12.91], [2.601, 3.229, 6.209], [1.183, 0.273, 11.499], [6.303, 3.776, 10.254], [2.325, 1.642, 6.31], [0.453, 3.812, 16.353], [7.65, 1.052, 6.319], [2.363, 8.344, 10.627], [9.894, 7.629, 8.824], [6.433, 5.784, 11.967], [5.708, 5.776, 7.277], [1.197, 8.036, 6.549], [8.939, 6.484, 12.759], [0.794, 8.129, 8.146], [0.125, 5.529, 6.994], [4.938, 9.206, 10.638], [8.999, 10.402, 8.574], [2.305, 1.253, 7.913], [9.756, 3.911, 13.605], [0.942, 1.291, 5.567], [7.701, 0.554, 7.871], [5.988, 5.991, 8.865], [3.509, 1.893, 8.82], [6.787, 10.488, 11.911], [7.323, 8.045, 11.144], [2.358, 4.516, 11.774], [0.524, 9.231, 5.696], [6.142, 9.019, 11.745], [2.662, 9.207, 16.347], [4.8, 1.88, 14.626], [8.339, 3.732, 8.642], [1.225, 7.302, 11.101], [3.242, 3.494, 8.829], [4.696, 9.592, 7.386], [5.389, 7.23, 6.616], [7.774, 2.646, 6.266], [4.857, 0.524, 6.684], [4.173, 8.086, 7.293], [8.285, 5.704, 10.302], [3.883, 7.493, 8.787], [3.593, 0.827, 5.701], [7.892, 4.132, 10.106], [4.864, 5.493, 14.244], [7.868, 6.582, 11.585], [1.544, 5.079, 7.654], [6.196, 0.616, 5.786], [6.129, 10.249, 17.082], [1.752, 3.006, 11.533], [10.297, 7.539, 10.385], [0.556, 6.672, 5.928], [9.042, 0.516, 10.075], [1.62, 5.74, 10.892], [10.387, 0.167, 6.054], [2.803, 8.039, 6.432], [2.924, 4.26, 7.424], [8.607, 3.081, 12.85], [10.269, 0.291, 7.664], [5.08, 2.757, 21.22], [8.606, 0.999, 21.755], [6.154, 4.493, 22.703], [4.484, 4.074, 16.466], [1.879, 6.24, 23.68], [2.705, 6.221, 21.805], [9.281, 5.444, 18.034], [1.956, 6.263, 19.729], [6.435, 6.682, 18.388], [4.34, 6.166, 16.189], [0.743, 1.037, 20.406], [8.558, 7.995, 21.752], [9.564, 0.991, 23.457], [7.631, 2.565, 20.126], [9.349, 9.392, 12.324], [6.153, 0.993, 22.71], [8.35, 2.741, 23.804], [3.209, 7.991, 23.641], [7.042, 6.246, 22.084], [0.707, 10.481, 14.178], [0.689, 4.777, 20.239], [1.88, 9.737, 23.683], [4.108, 7.972, 21.761], [7.043, 2.742, 22.085], [1.444, 2.935, 19.934], [8.348, 6.235, 23.8], [2.329, 2.312, 15.35], [6.548, 4.526, 18.774], [8.185, 0.799, 17.932], [3.36, 7.837, 15.927], [9.566, 4.492, 23.445], [7.164, 3.446, 13.474], [4.677, 3.859, 18.45], [3.205, 0.989, 23.631], [0.128, 2.733, 22.741], [4.362, 6.752, 11.205], [7.043, 9.743, 22.088], [8.513, 4.492, 21.666], [1.053, 9.004, 16.37], [8.348, 9.737, 23.81], [0.127, 6.239, 22.744], [0.127, 9.737, 22.753], [6.152, 7.993, 22.712], [0.84, 4.486, 24.517], [4.159, 4.502, 21.839], [4.103, 1.032, 21.797], [4.744, 10.076, 18.844], [8.578, 4.323, 19.583], [5.752, 3.524, 14.833], [3.077, 8.087, 19.982], [9.565, 7.991, 23.453], [9.059, 8.182, 19.752], [3.207, 4.493, 23.629], [1.631, 6.0, 17.764], [3.309, 0.657, 19.914], [2.568, 9.711, 21.82], [4.433, 5.946, 18.221], [5.292, 1.767, 18.427], [0.028, 5.684, 13.695], [5.115, 9.803, 21.084], [0.839, 0.991, 24.526], [9.194, 1.022, 19.776], [0.558, 7.721, 20.047], [10.174, 9.797, 19.06], [3.279, 4.336, 19.882], [1.878, 2.738, 23.678], [0.838, 7.986, 24.525], [5.536, 8.32, 18.95], [1.658, 9.713, 19.852], [5.136, 6.232, 21.189], [7.802, 9.788, 20.18], [2.599, 2.726, 21.781], [10.404, 6.298, 15.509], [7.776, 6.391, 20.054], [2.967, 9.692, 17.903], [8.056, 8.095, 17.984], [9.962, 2.843, 19.175], [10.491, 10.26, 15.771], [6.944, 2.758, 16.252], [6.184, 6.655, 16.416], [6.656, 1.478, 17.343], [5.551, 8.283, 13.067], [0.518, 9.64, 12.684], [8.497, 0.287, 11.724], [7.854, 9.619, 17.165], [8.688, 3.342, 11.244], [3.23, 10.356, 15.351], [1.92, 5.046, 13.246], [3.04, 1.185, 12.993], [0.383, 1.19, 16.711], [2.18, 2.708, 18.036], [0.169, 5.42, 16.992], [5.3, 5.203, 10.461], [5.163, 6.598, 12.922], [8.853, 9.78, 15.765]]}, "structure_after_r2SCAN": {"cell_angstrom": [10.5, 10.5, 30.0], "elements": "O O Si O Si Si Si O O O O Si O O O O O O O Si O Si O Si O Si Si O O Si O Si O O O O O Si O O Si O Si Si O O Si O O O O Si Si O O O Si O Si O O O O O O O O Si O Si Si O O O O O Hf O O Hf Hf Hf O O Hf O O O O O Hf O O Hf Hf Hf Hf O O O O O Hf O Hf O O O Hf O O O O O O O Hf Hf Hf Hf Hf O Hf Hf O O O O O O Hf O O Hf O O O Hf O O Hf O O O O O O O O Ge O O Ge O Ge Ge Al O O O O O O Ge Ge Al O", "tags": "10101110010010010110101010010010010000111011101000000100111001110110001011212111111121122221121212111121122121122222111111212111111121111221111111111111111111111111111", "positions_angstrom": [[3.431, 1.334, 10.321], [4.858, 1.587, 7.942], [3.99, 8.062, 10.284], [4.294, 5.002, 7.02], [3.7, 1.455, 14.521], [2.46, 1.531, 11.62], [1.856, 2.659, 16.648], [9.667, 4.363, 6.425], [8.791, 8.791, 8.568], [1.098, 7.872, 12.643], [9.619, 6.216, 8.088], [8.195, 3.984, 7.046], [4.059, 4.412, 11.318], [8.882, 0.385, 5.474], [7.023, 5.058, 6.689], [9.078, 1.578, 12.888], [2.601, 3.229, 6.209], [1.322, 0.348, 11.552], [6.453, 3.836, 10.372], [2.325, 1.642, 6.31], [0.934, 3.96, 16.424], [7.65, 1.052, 6.319], [2.454, 8.403, 10.631], [9.894, 7.629, 8.824], [6.527, 5.881, 11.992], [5.708, 5.776, 7.277], [1.197, 8.036, 6.549], [9.079, 6.493, 12.786], [0.794, 8.129, 8.146], [0.125, 5.529, 6.994], [5.078, 9.208, 10.583], [8.999, 10.402, 8.574], [2.305, 1.253, 7.913], [10.11, 3.97, 13.555], [0.942, 1.291, 5.567], [7.701, 0.554, 7.871], [5.988, 5.991, 8.865], [3.509, 1.893, 8.82], [6.914, 10.551, 11.905], [7.482, 8.114, 11.196], [2.486, 4.581, 11.746], [0.524, 9.231, 5.696], [6.264, 9.082, 11.729], [3.22, 9.413, 16.382], [5.182, 2.085, 14.474], [8.339, 3.732, 8.642], [1.304, 7.352, 11.064], [3.242, 3.494, 8.829], [4.696, 9.592, 7.386], [5.389, 7.23, 6.616], [7.774, 2.646, 6.266], [4.857, 0.524, 6.684], [4.173, 8.086, 7.293], [8.357, 5.773, 10.311], [3.883, 7.493, 8.787], [3.593, 0.827, 5.701], [8.023, 4.183, 10.129], [5.128, 5.628, 14.332], [7.992, 6.632, 11.631], [1.544, 5.079, 7.654], [6.196, 0.616, 5.786], [6.698, 10.402, 17.102], [1.877, 3.065, 11.567], [10.36, 7.579, 10.376], [0.556, 6.672, 5.928], [9.11, 0.499, 10.076], [1.685, 5.78, 10.874], [10.387, 0.167, 6.054], [2.803, 8.039, 6.432], [2.924, 4.26, 7.424], [8.907, 3.196, 12.814], [10.269, 0.291, 7.664], [5.773, 2.959, 21.217], [9.291, 1.192, 21.759], [6.846, 4.686, 22.708], [5.054, 4.224, 16.576], [2.572, 6.433, 23.685], [3.395, 6.419, 21.791], [10.007, 5.734, 18.138], [2.712, 6.435, 19.668], [7.063, 6.854, 18.397], [4.82, 6.331, 16.318], [1.39, 1.215, 20.422], [9.274, 8.171, 21.745], [10.257, 1.184, 23.463], [8.294, 2.757, 20.137], [9.496, 9.486, 12.422], [6.845, 1.186, 22.715], [9.043, 2.934, 23.809], [3.901, 8.184, 23.646], [7.734, 6.439, 22.09], [1.109, 10.474, 14.186], [1.425, 4.987, 20.207], [2.572, 9.93, 23.688], [4.794, 8.171, 21.77], [7.735, 2.935, 22.09], [2.114, 3.106, 19.946], [9.041, 6.428, 23.805], [2.777, 2.514, 15.319], [7.239, 4.705, 18.745], [8.772, 0.968, 17.939], [3.975, 8.066, 15.999], [10.258, 4.684, 23.45], [7.511, 3.683, 13.454], [5.378, 4.0, 18.522], [3.897, 1.182, 23.636], [0.82, 2.926, 22.746], [4.439, 6.8, 11.24], [7.735, 9.936, 22.093], [9.21, 4.684, 21.667], [1.62, 9.148, 16.448], [9.04, 9.93, 23.816], [0.819, 6.432, 22.749], [0.819, 9.93, 22.758], [6.844, 8.186, 22.717], [1.532, 4.679, 24.523], [4.848, 4.699, 21.858], [4.788, 1.233, 21.808], [5.358, 10.229, 18.881], [9.249, 4.518, 19.595], [6.133, 3.694, 14.833], [3.784, 8.317, 19.973], [10.257, 8.184, 23.458], [9.75, 8.323, 19.736], [3.899, 4.686, 23.635], [2.35, 6.146, 17.661], [3.964, 0.866, 19.943], [3.256, 9.897, 21.834], [5.036, 6.121, 18.348], [5.941, 1.931, 18.472], [0.273, 5.799, 13.678], [5.8, 9.998, 21.095], [1.531, 1.184, 24.532], [9.848, 1.2, 19.776], [1.277, 7.885, 19.985], [10.825, 9.97, 19.074], [3.954, 4.467, 19.904], [2.571, 2.931, 23.683], [1.53, 8.179, 24.53], [6.2, 8.5, 18.965], [2.307, 9.899, 19.872], [5.824, 6.42, 21.198], [8.48, 9.951, 20.186], [3.29, 2.91, 21.801], [10.878, 6.415, 15.498], [8.421, 6.57, 20.075], [3.564, 9.919, 17.92], [8.675, 8.248, 18.005], [10.622, 3.038, 19.215], [11.023, 10.365, 15.833], [7.415, 2.848, 16.154], [6.693, 6.772, 16.445], [7.247, 1.628, 17.325], [5.64, 8.388, 13.052], [0.68, 9.694, 12.72], [8.628, 0.343, 11.751], [8.406, 9.768, 17.211], [8.945, 3.433, 11.199], [3.684, 10.563, 15.341], [2.157, 5.175, 13.218], [3.297, 1.288, 12.971], [0.91, 1.329, 16.715], [2.724, 2.83, 18.029], [0.805, 5.612, 16.988], [5.423, 5.25, 10.492], [5.272, 6.701, 12.955], [9.388, 9.89, 15.806]]}, "run_times": ["melt and quench of 2 cells with the learned potential PET-MAD, 64 runs (167 atoms): 1,915 to 5,042 s each on 4 vCPUs (AMD EPYC, Intel Xeon).", "r²SCAN relaxation, 128 runs (167 atoms): 102 to 1,306 s each on 16 vCPUs (AMD EPYC, Intel Xeon).", "HSE06 single point, 4 runs (167 atoms): 376 to 426 s each on 16 vCPUs (AMD EPYC)."]}